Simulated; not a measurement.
{"formula": "BaBi6O4(PO4)4", "space_group": "P-1", "property": "shifts of the vibrations at Γ with pressure", "method": {"name": "harmonic modes at Γ, from force constants by perturbation theory in r²SCAN, in cells with 2% less and more volume, with the shape and atoms relaxed", "program": "The DFT code, with our own scripts for the modes and their slopes", "known_error": "In our tests on 14 insulators without moments, half of 62 measured slopes, all under 10 cm⁻¹ per GPa, were met within 0.4, and nine in ten within 1.1."}, "notes": ["A Grüneisen parameter is −d ln ν/d ln V, and a slope is that times the frequency over the bulk modulus, both at zero pressure and 0 K.", "Under 50 cm⁻¹ neither a Grüneisen parameter nor a slope counts as a value, since a small error in the forces can change them much.", "In our tests, two codes' Grüneisen parameters differed by up to 0.15 for lines above 170 cm⁻¹, and mostly by up to 0.4 for those from 90 to 150, and none under 90 was compared. For a line near 90 cm⁻¹ that pressure softens fast, they were −5.9 and −4.4.", "Polar modes are taken at their transverse frequencies.", "The cell's angles change too, so the axes' changes needn't add up to the volume's.", "The vibrations are calculated without spin–orbit coupling, which can shift them with such heavy atoms.", "The remaining notes are on the crystal's structure and ground state.", "With spin–orbit coupling a gap in r²SCAN is usually too narrow, so it needn't be nearer the real one than the gap without."], "structure": {"cell": {"a": 7.075, "b": 7.676, "c": 9.205, "alpha": 107.59, "beta": 92.55, "gamma": 111.82}, "sites": [["Ba", "1a", 0, 0, 0], ["Bi", "2i", 0.2011, 0.6923, 0.6705], ["Bi", "2i", 0.3268, 0.1181, 0.5082], ["Bi", "2i", 0.4378, 0.7902, 0.0833], ["P", "2i", 0.0441, 0.2714, 0.7541], ["P", "2i", 0.3533, 0.408, 0.2632], ["O", "2i", 0.041, 0.7796, 0.4182], ["O", "2i", 0.1332, 0.8209, 0.1644], ["O", "2i", 0.1386, 0.2836, 0.2879], ["O", "2i", 0.1507, 0.5006, 0.8328], ["O", "2i", 0.1985, 0.1718, 0.7582], ["O", "2i", 0.3304, 0.902, 0.8994], ["O", "2i", 0.3634, 0.3384, 0.0897], ["O", "2i", 0.3925, 0.6314, 0.3204], ["O", "2i", 0.4411, 0.9676, 0.6326], ["O", "2i", 0.4828, 0.6243, 0.6434]], "relaxed_in": "r²SCAN", "starting_structure": "a measured one from the Crystallography Open Database"}, "values": {"highest_mode_slope_cm-1_per_GPa": 6.3, "highest_mode_gruneisen_parameter": 0.38, "least_gruneisen_parameter_of_modes_from_50_cm-1": null, "modes": [{"frequency_cm-1": 36, "symmetry": "Ag", "allowed_in": "Raman", "gruneisen_parameter": null, "slope_cm-1_per_GPa": null, "kinetic_energy_and_motion": "Bi 95%"}, {"frequency_cm-1": 46, "symmetry": "Au", "allowed_in": "infrared", "gruneisen_parameter": null, "slope_cm-1_per_GPa": null, "kinetic_energy_and_motion": "Bi 66%, O 21%"}, {"frequency_cm-1": 58, "symmetry": "Ag", "allowed_in": "Raman", "gruneisen_parameter": 2.4, "slope_cm-1_per_GPa": 2.2, "kinetic_energy_and_motion": "Bi 76%, O 21%"}, {"frequency_cm-1": 65, "symmetry": "Au", "allowed_in": "infrared", "gruneisen_parameter": 0.5, "slope_cm-1_per_GPa": 0.5, "kinetic_energy_and_motion": "Bi 79%"}, {"frequency_cm-1": 67, "symmetry": "Au", "allowed_in": "infrared", "gruneisen_parameter": 1.9, "slope_cm-1_per_GPa": 2.0, "kinetic_energy_and_motion": "Bi 70%"}, {"frequency_cm-1": 68, "symmetry": "Ag", "allowed_in": "Raman", "gruneisen_parameter": 0.7, "slope_cm-1_per_GPa": 0.8, "kinetic_energy_and_motion": "Bi 94%"}, {"frequency_cm-1": 78, "symmetry": "Ag", "allowed_in": "Raman", "gruneisen_parameter": 0.9, "slope_cm-1_per_GPa": 1.1, "kinetic_energy_and_motion": "Bi 87%"}, {"frequency_cm-1": 79, "symmetry": "Au", "allowed_in": "infrared", "gruneisen_parameter": 0.9, "slope_cm-1_per_GPa": 1.1, "kinetic_energy_and_motion": "Bi 82%"}, {"frequency_cm-1": 80, "symmetry": "Au", "allowed_in": "infrared", "gruneisen_parameter": 1.1, "slope_cm-1_per_GPa": 1.4, "kinetic_energy_and_motion": "Ba 45%, Bi 26%, O 25%"}, {"frequency_cm-1": 91, "symmetry": "Ag", "allowed_in": "Raman", "gruneisen_parameter": 0.9, "slope_cm-1_per_GPa": 1.2, "kinetic_energy_and_motion": "Bi 91%"}, {"frequency_cm-1": 92, "symmetry": "Ag", "allowed_in": "Raman", "gruneisen_parameter": 0.6, "slope_cm-1_per_GPa": 0.9, "kinetic_energy_and_motion": "Bi 93%"}, {"frequency_cm-1": 93, "symmetry": "Au", "allowed_in": "infrared", "gruneisen_parameter": 0.9, "slope_cm-1_per_GPa": 1.4, "kinetic_energy_and_motion": "Bi 39%, Ba 31%, O 27%"}, {"frequency_cm-1": 97, "symmetry": "Ag", "allowed_in": "Raman", "gruneisen_parameter": 1.4, "slope_cm-1_per_GPa": 2.1, "kinetic_energy_and_motion": "Bi 80%, O 16%"}, {"frequency_cm-1": 98, "symmetry": "Au", "allowed_in": "infrared", "gruneisen_parameter": 1.2, "slope_cm-1_per_GPa": 2.0, "kinetic_energy_and_motion": "O 45%, Bi 29%, Ba 16%"}, {"frequency_cm-1": 109, "symmetry": "Au", "allowed_in": "infrared", "gruneisen_parameter": 0.5, "slope_cm-1_per_GPa": 0.8, "kinetic_energy_and_motion": "Bi 48%, O 32%, Ba 15%"}, {"frequency_cm-1": 117, "symmetry": "Ag", "allowed_in": "Raman", "gruneisen_parameter": null, "slope_cm-1_per_GPa": null, "kinetic_energy_and_motion": "O 76%, Bi 19%; turns PO₄ groups"}, {"frequency_cm-1": 117, "symmetry": "Au", "allowed_in": "infrared", "gruneisen_parameter": 1.6, "slope_cm-1_per_GPa": 3.0, "kinetic_energy_and_motion": "O 51%, Bi 30%"}, {"frequency_cm-1": 123, "symmetry": "Au", "allowed_in": "infrared", "gruneisen_parameter": 1.4, "slope_cm-1_per_GPa": 2.7, "kinetic_energy_and_motion": "Bi 49%, O 39%"}, {"frequency_cm-1": 126, "symmetry": "Ag", "allowed_in": "Raman", "gruneisen_parameter": 1.9, "slope_cm-1_per_GPa": 3.8, "kinetic_energy_and_motion": "O 75%"}, {"frequency_cm-1": 129, "symmetry": "Au", "allowed_in": "infrared", "gruneisen_parameter": 1.9, "slope_cm-1_per_GPa": 3.8, "kinetic_energy_and_motion": "O 41%, Ba 28%, Bi 25%"}, {"frequency_cm-1": 132, "symmetry": "Ag", "allowed_in": "Raman", "gruneisen_parameter": 1.8, "slope_cm-1_per_GPa": 3.8, "kinetic_energy_and_motion": "O 69%, P 18%; shifts PO₄ groups"}, {"frequency_cm-1": 135, "symmetry": "Ag", "allowed_in": "Raman", "gruneisen_parameter": 1.3, "slope_cm-1_per_GPa": 2.9, "kinetic_energy_and_motion": "O 69%, P 21%; shifts PO₄ groups"}, {"frequency_cm-1": 138, "symmetry": "Au", "allowed_in": "infrared", "gruneisen_parameter": 1.4, "slope_cm-1_per_GPa": 3.0, "kinetic_energy_and_motion": "O 47%, Bi 21%, Ba 19%"}, {"frequency_cm-1": 144, "symmetry": "Ag", "allowed_in": "Raman", "gruneisen_parameter": 0.5, "slope_cm-1_per_GPa": 1.2, "kinetic_energy_and_motion": "Bi 72%, O 24%"}, {"frequency_cm-1": 147, "symmetry": "Au", "allowed_in": "infrared", "gruneisen_parameter": 1.3, "slope_cm-1_per_GPa": 3.0, "kinetic_energy_and_motion": "O 48%, Bi 35%"}, {"frequency_cm-1": 151, "symmetry": "Ag", "allowed_in": "Raman", "gruneisen_parameter": 0.8, "slope_cm-1_per_GPa": 2.0, "kinetic_energy_and_motion": "Bi 67%, O 26%"}, {"frequency_cm-1": 157, "symmetry": "Au", "allowed_in": "infrared", "gruneisen_parameter": 0.9, "slope_cm-1_per_GPa": 2.2, "kinetic_energy_and_motion": "O 39%, Bi 27%, Ba 25%"}, {"frequency_cm-1": 158, "symmetry": "Ag", "allowed_in": "Raman", "gruneisen_parameter": 0.2, "slope_cm-1_per_GPa": 0.6, "kinetic_energy_and_motion": "O 68%, Bi 21%"}, {"frequency_cm-1": 170, "symmetry": "Ag", "allowed_in": "Raman", "gruneisen_parameter": 0.64, "slope_cm-1_per_GPa": 1.7, "kinetic_energy_and_motion": "O 57%, Bi 26%, P 17%; shifts PO₄ groups"}, {"frequency_cm-1": 174, "symmetry": "Au", "allowed_in": "infrared", "gruneisen_parameter": 0.74, "slope_cm-1_per_GPa": 2.0, "kinetic_energy_and_motion": "O 68%"}, {"frequency_cm-1": 178, "symmetry": "Au", "allowed_in": "infrared", "gruneisen_parameter": 1.22, "slope_cm-1_per_GPa": 3.5, "kinetic_energy_and_motion": "O 64%"}, {"frequency_cm-1": 187, "symmetry": "Au", "allowed_in": "infrared", "gruneisen_parameter": 0.99, "slope_cm-1_per_GPa": 3.0, "kinetic_energy_and_motion": "O 74%, P 18%; shifts PO₄ groups"}, {"frequency_cm-1": 191, "symmetry": "Ag", "allowed_in": "Raman", "gruneisen_parameter": 0.79, "slope_cm-1_per_GPa": 2.4, "kinetic_energy_and_motion": "O 89%; turns PO₄ groups"}, {"frequency_cm-1": 192, "symmetry": "Ag", "allowed_in": "Raman", "gruneisen_parameter": 1.03, "slope_cm-1_per_GPa": 3.2, "kinetic_energy_and_motion": "O 63%, Bi 19%, P 18%; shifts PO₄ groups"}, {"frequency_cm-1": 205, "symmetry": "Au", "allowed_in": "infrared", "gruneisen_parameter": 0.36, "slope_cm-1_per_GPa": 1.2, "kinetic_energy_and_motion": "O 93%; turns PO₄ groups"}, {"frequency_cm-1": 207, "symmetry": "Ag", "allowed_in": "Raman", "gruneisen_parameter": 1.04, "slope_cm-1_per_GPa": 3.5, "kinetic_energy_and_motion": "O 81%"}, {"frequency_cm-1": 217, "symmetry": "Au", "allowed_in": "infrared", "gruneisen_parameter": 0.04, "slope_cm-1_per_GPa": 0.1, "kinetic_energy_and_motion": "O 89%; turns PO₄ groups"}, {"frequency_cm-1": 221, "symmetry": "Ag", "allowed_in": "Raman", "gruneisen_parameter": 0.58, "slope_cm-1_per_GPa": 2.0, "kinetic_energy_and_motion": "O 83%"}, {"frequency_cm-1": 239, "symmetry": "Au", "allowed_in": "infrared", "gruneisen_parameter": 0.69, "slope_cm-1_per_GPa": 2.6, "kinetic_energy_and_motion": "O 83%"}, {"frequency_cm-1": 246, "symmetry": "Ag", "allowed_in": "Raman", "gruneisen_parameter": 0.93, "slope_cm-1_per_GPa": 3.6, "kinetic_energy_and_motion": "O 92%; turns PO₄ groups"}, {"frequency_cm-1": 254, "symmetry": "Au", "allowed_in": "infrared", "gruneisen_parameter": 1.48, "slope_cm-1_per_GPa": 6.0, "kinetic_energy_and_motion": "O 81%"}, {"frequency_cm-1": 270, "symmetry": "Ag", "allowed_in": "Raman", "gruneisen_parameter": 1.08, "slope_cm-1_per_GPa": 4.7, "kinetic_energy_and_motion": "O 87%"}, {"frequency_cm-1": 286, "symmetry": "Au", "allowed_in": "infrared", "gruneisen_parameter": 0.43, "slope_cm-1_per_GPa": 1.9, "kinetic_energy_and_motion": "O 95%"}, {"frequency_cm-1": 298, "symmetry": "Au", "allowed_in": "infrared", "gruneisen_parameter": 1.29, "slope_cm-1_per_GPa": 6.1, "kinetic_energy_and_motion": "O 91%; stretches Bi–O"}, {"frequency_cm-1": 312, "symmetry": "Ag", "allowed_in": "Raman", "gruneisen_parameter": 0.8, "slope_cm-1_per_GPa": 4.0, "kinetic_energy_and_motion": "O 94%"}, {"frequency_cm-1": 332, "symmetry": "Ag", "allowed_in": "Raman", "gruneisen_parameter": 1.15, "slope_cm-1_per_GPa": 6.1, "kinetic_energy_and_motion": "O 94%"}, {"frequency_cm-1": 349, "symmetry": "Au", "allowed_in": "infrared", "gruneisen_parameter": 0.73, "slope_cm-1_per_GPa": 4.1, "kinetic_energy_and_motion": "O 98%; stretches Bi–O"}, {"frequency_cm-1": 378, "symmetry": "Au", "allowed_in": "infrared", "gruneisen_parameter": 0.35, "slope_cm-1_per_GPa": 2.1, "kinetic_energy_and_motion": "O 99%; bends PO₄ groups"}, {"frequency_cm-1": 381, "symmetry": "Ag", "allowed_in": "Raman", "gruneisen_parameter": 0.67, "slope_cm-1_per_GPa": 4.1, "kinetic_energy_and_motion": "O 99%; stretches Bi–O"}, {"frequency_cm-1": 389, "symmetry": "Ag", "allowed_in": "Raman", "gruneisen_parameter": 0.53, "slope_cm-1_per_GPa": 3.3, "kinetic_energy_and_motion": "O 98%; bends PO₄ groups"}, {"frequency_cm-1": 394, "symmetry": "Ag", "allowed_in": "Raman", "gruneisen_parameter": 0.23, "slope_cm-1_per_GPa": 1.4, "kinetic_energy_and_motion": "O 99%; bends PO₄ groups"}, {"frequency_cm-1": 400, "symmetry": "Au", "allowed_in": "infrared", "gruneisen_parameter": 0.62, "slope_cm-1_per_GPa": 4.0, "kinetic_energy_and_motion": "O 98%; bends PO₄ groups"}, {"frequency_cm-1": 415, "symmetry": "Au", "allowed_in": "infrared", "gruneisen_parameter": 0.28, "slope_cm-1_per_GPa": 1.9, "kinetic_energy_and_motion": "O 97%; bends PO₄ groups"}, {"frequency_cm-1": 415, "symmetry": "Ag", "allowed_in": "Raman", "gruneisen_parameter": 0.91, "slope_cm-1_per_GPa": 6.0, "kinetic_energy_and_motion": "O 99%; stretches Bi–O"}, {"frequency_cm-1": 434, "symmetry": "Ag", "allowed_in": "Raman", "gruneisen_parameter": 0.37, "slope_cm-1_per_GPa": 2.6, "kinetic_energy_and_motion": "O 97%; bends PO₄ groups"}, {"frequency_cm-1": 437, "symmetry": "Au", "allowed_in": "infrared", "gruneisen_parameter": 0.09, "slope_cm-1_per_GPa": 0.7, "kinetic_energy_and_motion": "O 98%; bends PO₄ groups"}, {"frequency_cm-1": 451, "symmetry": "Au", "allowed_in": "infrared", "gruneisen_parameter": 0.7, "slope_cm-1_per_GPa": 5.0, "kinetic_energy_and_motion": "O 97%; stretches Bi–O"}, {"frequency_cm-1": 460, "symmetry": "Ag", "allowed_in": "Raman", "gruneisen_parameter": 0.13, "slope_cm-1_per_GPa": 0.9, "kinetic_energy_and_motion": "O 99%; bends PO₄ groups"}, {"frequency_cm-1": 474, "symmetry": "Au", "allowed_in": "infrared", "gruneisen_parameter": 0.19, "slope_cm-1_per_GPa": 1.4, "kinetic_energy_and_motion": "O 93%; stretches Bi–O"}, {"frequency_cm-1": 513, "symmetry": "Au", "allowed_in": "infrared", "gruneisen_parameter": 0.14, "slope_cm-1_per_GPa": 1.1, "kinetic_energy_and_motion": "O 91%; stretches Bi–O"}, {"frequency_cm-1": 514, "symmetry": "Ag", "allowed_in": "Raman", "gruneisen_parameter": 0.33, "slope_cm-1_per_GPa": 2.7, "kinetic_energy_and_motion": "O 96%; stretches Bi–O"}, {"frequency_cm-1": 525, "symmetry": "Au", "allowed_in": "infrared", "gruneisen_parameter": 0.07, "slope_cm-1_per_GPa": 0.6, "kinetic_energy_and_motion": "O 75%, P 24%; bends PO₄ groups"}, {"frequency_cm-1": 527, "symmetry": "Ag", "allowed_in": "Raman", "gruneisen_parameter": 0.13, "slope_cm-1_per_GPa": 1.1, "kinetic_energy_and_motion": "O 74%, P 26%; bends PO₄ groups"}, {"frequency_cm-1": 545, "symmetry": "Au", "allowed_in": "infrared", "gruneisen_parameter": 0.22, "slope_cm-1_per_GPa": 1.9, "kinetic_energy_and_motion": "O 73%, P 27%; bends PO₄ groups"}, {"frequency_cm-1": 545, "symmetry": "Ag", "allowed_in": "Raman", "gruneisen_parameter": 0.23, "slope_cm-1_per_GPa": 2.0, "kinetic_energy_and_motion": "O 74%, P 25%; bends PO₄ groups"}, {"frequency_cm-1": 549, "symmetry": "Au", "allowed_in": "infrared", "gruneisen_parameter": 0.18, "slope_cm-1_per_GPa": 1.6, "kinetic_energy_and_motion": "O 74%, P 25%; bends PO₄ groups"}, {"frequency_cm-1": 551, "symmetry": "Ag", "allowed_in": "Raman", "gruneisen_parameter": 0.18, "slope_cm-1_per_GPa": 1.6, "kinetic_energy_and_motion": "O 79%, P 20%; bends PO₄ groups"}, {"frequency_cm-1": 554, "symmetry": "Au", "allowed_in": "infrared", "gruneisen_parameter": 0.14, "slope_cm-1_per_GPa": 1.2, "kinetic_energy_and_motion": "O 79%, P 21%; bends PO₄ groups"}, {"frequency_cm-1": 561, "symmetry": "Ag", "allowed_in": "Raman", "gruneisen_parameter": 0.16, "slope_cm-1_per_GPa": 1.4, "kinetic_energy_and_motion": "O 76%, P 23%; bends PO₄ groups"}, {"frequency_cm-1": 575, "symmetry": "Ag", "allowed_in": "Raman", "gruneisen_parameter": 0.17, "slope_cm-1_per_GPa": 1.6, "kinetic_energy_and_motion": "O 88%; stretches Bi–O"}, {"frequency_cm-1": 579, "symmetry": "Au", "allowed_in": "infrared", "gruneisen_parameter": 0.06, "slope_cm-1_per_GPa": 0.6, "kinetic_energy_and_motion": "O 77%, P 22%; bends PO₄ groups"}, {"frequency_cm-1": 586, "symmetry": "Ag", "allowed_in": "Raman", "gruneisen_parameter": 0.15, "slope_cm-1_per_GPa": 1.4, "kinetic_energy_and_motion": "O 85%; bends PO₄ groups"}, {"frequency_cm-1": 588, "symmetry": "Au", "allowed_in": "infrared", "gruneisen_parameter": 0.16, "slope_cm-1_per_GPa": 1.5, "kinetic_energy_and_motion": "O 74%, P 26%; bends PO₄ groups"}, {"frequency_cm-1": 603, "symmetry": "Ag", "allowed_in": "Raman", "gruneisen_parameter": 0.23, "slope_cm-1_per_GPa": 2.2, "kinetic_energy_and_motion": "O 81%, P 18%; bends PO₄ groups"}, {"frequency_cm-1": 927, "symmetry": "Au", "allowed_in": "infrared", "gruneisen_parameter": 0.27, "slope_cm-1_per_GPa": 4.0, "kinetic_energy_and_motion": "O 98%; stretches P–O symmetrically"}, {"frequency_cm-1": 929, "symmetry": "Ag", "allowed_in": "Raman", "gruneisen_parameter": 0.28, "slope_cm-1_per_GPa": 4.2, "kinetic_energy_and_motion": "O 98%; stretches P–O symmetrically"}, {"frequency_cm-1": 956, "symmetry": "Ag", "allowed_in": "Raman", "gruneisen_parameter": 0.31, "slope_cm-1_per_GPa": 4.7, "kinetic_energy_and_motion": "O 91%; stretches P–O"}, {"frequency_cm-1": 957, "symmetry": "Au", "allowed_in": "infrared", "gruneisen_parameter": 0.27, "slope_cm-1_per_GPa": 4.1, "kinetic_energy_and_motion": "O 93%; stretches P–O"}, {"frequency_cm-1": 964, "symmetry": "Ag", "allowed_in": "Raman", "gruneisen_parameter": 0.25, "slope_cm-1_per_GPa": 3.8, "kinetic_energy_and_motion": "O 62%, P 38%; stretches P–O antisymmetrically"}, {"frequency_cm-1": 967, "symmetry": "Au", "allowed_in": "infrared", "gruneisen_parameter": 0.4, "slope_cm-1_per_GPa": 6.3, "kinetic_energy_and_motion": "O 62%, P 38%; stretches P–O antisymmetrically"}, {"frequency_cm-1": 976, "symmetry": "Ag", "allowed_in": "Raman", "gruneisen_parameter": 0.44, "slope_cm-1_per_GPa": 6.9, "kinetic_energy_and_motion": "O 59%, P 41%; stretches P–O antisymmetrically"}, {"frequency_cm-1": 979, "symmetry": "Au", "allowed_in": "infrared", "gruneisen_parameter": 0.35, "slope_cm-1_per_GPa": 5.5, "kinetic_energy_and_motion": "O 59%, P 41%; stretches P–O antisymmetrically"}, {"frequency_cm-1": 985, "symmetry": "Ag", "allowed_in": "Raman", "gruneisen_parameter": 0.32, "slope_cm-1_per_GPa": 5.0, "kinetic_energy_and_motion": "O 57%, P 43%; stretches P–O antisymmetrically"}, {"frequency_cm-1": 985, "symmetry": "Au", "allowed_in": "infrared", "gruneisen_parameter": 0.19, "slope_cm-1_per_GPa": 3.0, "kinetic_energy_and_motion": "O 56%, P 44%; stretches P–O antisymmetrically"}, {"frequency_cm-1": 999, "symmetry": "Ag", "allowed_in": "Raman", "gruneisen_parameter": 0.52, "slope_cm-1_per_GPa": 8.2, "kinetic_energy_and_motion": "O 56%, P 44%; stretches P–O antisymmetrically"}, {"frequency_cm-1": 1001, "symmetry": "Au", "allowed_in": "infrared", "gruneisen_parameter": 0.48, "slope_cm-1_per_GPa": 7.7, "kinetic_energy_and_motion": "O 56%, P 44%; stretches P–O antisymmetrically"}, {"frequency_cm-1": 1025, "symmetry": "Ag", "allowed_in": "Raman", "gruneisen_parameter": 0.06, "slope_cm-1_per_GPa": 0.9, "kinetic_energy_and_motion": "O 57%, P 43%; stretches P–O antisymmetrically"}, {"frequency_cm-1": 1030, "symmetry": "Au", "allowed_in": "infrared", "gruneisen_parameter": 0.23, "slope_cm-1_per_GPa": 3.9, "kinetic_energy_and_motion": "O 59%, P 41%; stretches P–O antisymmetrically"}, {"frequency_cm-1": 1035, "symmetry": "Au", "allowed_in": "infrared", "gruneisen_parameter": 0.31, "slope_cm-1_per_GPa": 5.1, "kinetic_energy_and_motion": "O 58%, P 42%; stretches P–O antisymmetrically"}, {"frequency_cm-1": 1052, "symmetry": "Ag", "allowed_in": "Raman", "gruneisen_parameter": 0.38, "slope_cm-1_per_GPa": 6.3, "kinetic_energy_and_motion": "O 58%, P 42%; stretches P–O antisymmetrically"}], "bulk_modulus_GPa": 63, "percent_change_of_axes_for_1_percent_of_volume": {"a": 0.32, "b": 0.36, "c": 0.33}}, "ground_state": {"method": "r²SCAN", "program": "dft", "energy_above_hull_meV_per_atom": 0, "magnetic_order": "none"}, "notes_on_the_results": {"notes": ["The line at 117 cm⁻¹ moves too unevenly on the two sides to have a single slope. Squeezing and stretching give Grüneisen parameters of 2.53 and 1.04. Any other figure for such a line is the mean of the two sides', and counts as no value.", "A separate calculation of its harmonic spectrum, by frozen waves, found no imaginary mode at its own wavevectors.", "The remaining notes are on the crystal's structure and ground state.", "Without spin–orbit coupling, a wide gap in r²SCAN of an oxide of Bi is typically within about 10% of the measured edge of absorption."]}, "run_times": {"this_property": ["r²SCAN relaxation in a fixed cell, 11 runs (31 atoms, 100 k-points): from 49 s (4 steps) to 2.3 min (8 steps) on 16 vCPUs (AMD EPYC), summing to 16 min.", "r²SCAN DFPT Γ-point phonons with their ground state, 3 runs (31 atoms, 24 k-points): 92 s to 2.3 min each on 16 vCPUs (Intel Xeon), summing to 5.9 min.", "Together these used 6.0 vCPU-hours."]}}